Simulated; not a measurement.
{"formula": "Hf2Au", "space_group": "I4/mmm", "property": "surface energy and work function", "of": {"face": "(1 0 3)", "termination": "Hf2Au, with Hf2Au at 2.48 Å beneath it as cut"}, "method": {"name": "r²SCAN on a slab", "program": "dft", "known_error": "In our r²SCAN tests, work functions were 0.2 eV too low on average and up to 0.7 (37 faces of 16 crystals), and five elements' mean surface energies within 21% of measurement; compounds' are untested."}, "notes": ["The surface stress is rough: in our test on one face of a metal, it went from 0.8 to 1.9 N/m with the mesh and the thickness.", "The cut breaks 20.4 Hf–Hf (3.07 to 3.78 Å), 16.3 Hf–Au (2.97 Å) and 4.1 Au–Au (3.23 Å) bonds per nm², for the two new faces together.", "The slab is bare and stoichiometric. A learned potential (PET-OMat) chose its cut and starting positions, from which r²SCAN relaxed it. A reconstruction may have been missed, and no other thickness was tried.", "The values leave out spin–orbit coupling."], "structure": {"cell": {"a": 3.228, "c": 11.683}, "sites": [["Hf", "4e", 0, 0, 0.338], ["Au", "2a", 0, 0, 0]], "relaxed_in": "r²SCAN", "starting_structure": "a measured one from the Crystallography Open Database", "slab": {"atoms": 18, "thickness_A": 14.9, "surface_cell": {"a": 3.23, "b": 7.76, "gamma": 102.0}}}, "values": {"surface_energy_J_per_m2": 1.8, "work_function_eV": 4.12, "tensile_surface_stress_averaged_over_directions_N_per_m": 2.5, "outer_atoms_move_out_from_slab_middle_A": {"Hf": -0.02, "Au": -0.16}}, "ground_state": {"method": "r²SCAN", "program": "dft", "energy_above_hull_meV_per_atom": 0, "magnetic_order": "none"}, "run_times": {"this_property": ["The learned potential PET-OMat, first guess at the structure, which DFT may not use (3 atoms): 8 s on 4 vCPUs (Intel Xeon).", "The learned potential PET-OMat, screening and relaxations of candidate slabs, 3 runs (at most 112 atoms): from 21 s (1 face) to 73 s (13 faces) on 16 vCPUs, summing to 1.9 min.", "r²SCAN relaxation in a fixed cell, 4 runs (cell with vacuum): from 29 s (18 atoms, 64 k-points, 4 steps) to 95 s (15 atoms, 72 k-points, 5 steps) on 16 vCPUs (AMD EPYC), summing to 4.0 min.", "r²SCAN single point, 4 runs: from 14 s (6 atoms, 12×12×12 k-mesh) to 83 s (15 atoms, 153 k-points, cell with vacuum) on 16 vCPUs, summing to 3.4 min.", "r²SCAN single point, 3 runs: from 42 s (3 atoms, 3,213 k-points) to 73 s (6 atoms, 1,785 k-points) on 4 vCPUs, summing to 3.1 min.", "r²SCAN single point (18 atoms, 119 k-points, cell with vacuum): 4 s on one H100 GPU.", "Together these used 2.7 vCPU-hours and 4 s of an H100.", "These runs were for 4 cuts of its faces together."]}}